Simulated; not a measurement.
{"formula": "YMgRhIr", "space_group": "F-43m", "property": "Mössbauer parameters", "of": {"nucleus": "193Ir"}, "method": {"name": "r²SCAN", "program": "dft", "known_error": "In our tests its isomer shifts missed 7 measured ones by 0.12 mm/s on average, of a range of 2.5, but none was in an alloy."}, "notes": ["The parameters are for atoms at rest. They are calculated with harder PAW data than usual. Velocities are for the γ ray of 73 keV.", "The isomer shift is against Ir metal, from the density at the nucleus by a straight line that is fitted to the measured shifts of 7 sites. So few sites make the known error itself unsure, and five of them are complex ions, which we calculated in salts of our own choice.", "The values leave out spin–orbit coupling."], "structure": {"cell": {"a": 6.537}, "sites": [["Y", "4a", 0, 0, 0], ["Mg", "4b", 0.5, 0.5, 0.5], ["Rh", "4c", 0.25, 0.25, 0.25], ["Ir", "4d", 0.75, 0.75, 0.75]], "relaxed_in": "r²SCAN", "starting_structure": "a calculated one from the Alexandria database"}, "values": {"sites": {"Ir": {"isomer_shift_mm_per_s": 0.52, "quadrupole_splitting_mm_per_s": 0}}}, "ground_state": {"method": "r²SCAN", "program": "dft", "energy_above_hull_meV_per_atom": 77, "magnetic_order": "none"}, "notes_on_the_results": {"notes": ["By Löwdin's projections, Ir's d orbitals hold 8.37 electrons. These counts move charge from anions to cations, so they compare only between sites with like neighbours, and to about 0.03 electron."]}, "run_times": {"this_property": ["r²SCAN single point with electric field gradients, 2 runs (4 atoms, 800 eV cutoff): 40 s (18×18×18 k-mesh) and 83 s (24×24×24 k-mesh) on 4 vCPUs (AMD EPYC).", "r²SCAN single point (4 atoms, 15×15×15 k-mesh): 15 s on 4 vCPUs (AMD EPYC).", "Together these used 9.2 vCPU-minutes."]}}